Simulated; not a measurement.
{"formula": "YNiGe3", "space_group": "Cmmm", "property": "relaxed structure and ground state", "method": {"name": "vdW-DF-cx", "program": "VASP 6.6.1", "in_general": "The crystal is relaxed with density functional theory in VASP, a plane-wave PAW code, using vdW-DF-cx, a nonlocal van der Waals functional, with spin. DFT starts from a learned potential's guess (PET-MAD or PET-OMat) where that lies near the starting structure, and from the starting structure too where the guess goes far. A few collinear magnetic orders are tried wherever a moment survives, and the relaxation keeps the starting symmetry unless such an order lowers it. All this is at 0 K, for perfectly ordered crystals, without zero-point energy, spin–orbit coupling or a Hubbard U. VASP gives the energies, forces and stresses, and our own optimiser moves the atoms and the cell, with the stress corrected for the finite cutoff."}, "structure": {"cell": {"a": 4.056, "b": 21.484, "c": 4.041}, "sites": [["Y", "4i", 0, 0.1691, 0], ["Ni", "4j", 0, 0.3893, 0.5], ["Ge", "4i", 0, 0.4427, 0], ["Ge", "4j", 0, 0.0574, 0.5], ["Ge", "4j", 0, 0.2834, 0.5]], "relaxed_in": "vdW-DF-cx", "starting_structure": "a calculated one from the Materials Project", "before_relaxation": {"space_group": "Cmmm", "cell": {"a": 4.066, "b": 21.508, "c": 4.088}, "sites": [["Y", "4i", 0, 0.1687, 0], ["Ni", "4j", 0, 0.39, 0.5], ["Ge", "4i", 0, 0.4427, 0], ["Ge", "4j", 0, 0.0573, 0.5], ["Ge", "4j", 0, 0.2839, 0.5]]}}, "values": {"volume_Å3_per_atom": 17.61, "density_g_per_cm3": 6.89, "formation_energy_eV_per_atom": -0.652, "band_gap_eV": 0.0, "magnetic_order": "none"}, "notes_on_the_results": {"notes": ["Relaxed YNiGe₃: space group Cmmm, 10 atoms in the primitive cell, 17.61 Å³ per atom, 6.89 g/cm³", "Neighbours: Y has 10 Ge at 3.04 to 3.18 Å and 4 Ni at 3.13 Å. Ni has 5 Ge (1 at 2.27, 2 at 2.32 and 2 at 2.33 Å) and 4 Y at 3.13 Å. Ge1 has 2 Ni at 2.32 Å, 1 Ge at 2.46 Å and 2 Y at 3.15 Å [4 more Ge at 2.86 Å]. Ge2 has 2 Ni at 2.33 Å, 1 Ge at 2.47 Å and 2 Y at 3.14 Å [4 more Ge at 2.86 Å]. Ge3 has 1 Ni at 2.27 Å, 2 Ge at 2.49 Å and 6 Y (4 at 3.04 and 2 at 3.18 Å).", "Formation energy: −0.652 eV per atom, from hcp Y (space group P6_3/mmc), ferromagnetic fcc Ni (space group Fm-3m) and Ge (space group Fd-3m).", "Magnetism: no moments. No lower state came from starting with parallel or opposed spins.", "Band gap (vdW-DF-cx): none, so it is a metal. The density of states at the Fermi level, averaged over about 0.1 eV, is 0.26 per eV per atom."]}, "run_times": {"this_calculation": ["VASP, vdW-DF-cx single point, 9 runs (10 atoms): from 2.0 min (128 k-points, light settings) to 6.5 min (128 k-points, spin-polarised, light settings) on 16 vCPUs, summing to 34 min.", "VASP, vdW-DF-cx single point, 4 runs (20 atoms, spin-polarised, light settings): from 9.1 min (98 k-points) to 48 min (80 k-points) on 32 vCPUs, summing to 94 min.", "The learned potential PET-OMat, finite-difference Hessian to precondition DFT's relaxation, 2 runs (10 atoms): 10 to 13 s each on 4 vCPUs (AMD EPYC).", "VASP, vdW-DF-cx relaxation, 2 runs (10 atoms): 11 min (100 k-points, 7 steps) and 14 min (256 k-points, 6 steps) on 16 vCPUs (AMD EPYC).", "VASP, vdW-DF-cx single point with band energies (10 atoms, 240 k-points, bands at 125 k-points): 3.1 min on 16 vCPUs (AMD EPYC).", "Together these used 66 vCPU-hours."]}}